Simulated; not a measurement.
{"formula": "CsEuHgSe3", "space_group": "Cmcm", "property": "band gap", "method": {"name": "HSE06, without phonons or spin–orbit coupling", "program": "our DFT code", "known_error": "In our tests on three rock-salt chalcogenides of divalent europium, HSE06's gap was 1 to 1.5 eV narrower than the measured one, and we have no test on its other compounds."}, "notes": ["Whether the gap is direct is judged in the zone of the magnetic cell, which is twice as large as the crystal's primitive cell and folds its bands.", "With divalent europium this gap depends on the code: VASP's is usually about 0.3 eV narrower than our DFT code's.", "HSE06 with spin–orbit coupling isn't set up here for magnets.", "Spin–orbit coupling, which is left out, may change this gap.", "The remaining notes are on the crystal's structure and ground state.", "r²SCAN puts Eu's filled 4f levels too high, which narrows the gap of a compound of divalent Eu or closes it, and its volume can be 5% too small."], "caution": "The crystal's structure or ground state is in some doubt; see the notes after the results.", "structure": {"cell": {"a": 4.33, "b": 15.703, "c": 11.246}, "sites": [["Cs", "4c", 0, 0.2572, 0.25], ["Eu", "4a", 0, 0, 0], ["Hg", "4c", 0, 0.5469, 0.25], ["Se", "4c", 0, 0.9391, 0.25], ["Se", "8f", 0, 0.3752, 0.5455]], "relaxed_in": "r²SCAN+rVV10", "starting_structure": "a calculated one, made by putting other elements into a structure from the Materials Project or the Crystallography Open Database and relaxing it with the learned potential PET-OMat"}, "values": {"band_gap_eV": 0.33, "gap_type": "indirect", "least_direct_gap_eV": 0.64, "band_gap_with_spin_orbit_eV": null}, "ground_state": {"method": "r²SCAN+rVV10", "program": "our DFT code", "energy_above_hull_meV_per_atom": 22, "band_gap_eV": 0.0, "band_gap_with_spin_orbit_eV": 0.0, "magnetic_order": "antiferromagnetic", "kind_of_order_is_decided_in_this_method": false}, "notes_on_the_results": {"notes": ["The remaining notes are on the crystal's structure and ground state.", "The magnetic order is undecided, since the lowest states are too close to rank with confidence.", "r²SCAN+rVV10 can choose the wrong magnetic order in a metal."]}, "run_times": {"this_property": ["Our DFT code, HSE06 single point with band energies, 3 runs (24 atoms, 12 k-points, spin-polarised): from 1.7 min to 2.2 min (both of those: bands at 9 k-points) on 32 vCPUs (Intel Xeon), summing to 5.8 min.", "Our DFT code, PBEsol+U single point (24 atoms, 4 k-points, spin-polarised): 81 s on 4 vCPUs (Intel Xeon).", "Our DFT code, PBEsol+U search for the lowest filling of the orbitals (24 atoms, 4 k-points, spin-polarised, light settings): 18 min on 4 vCPUs (Intel Xeon).", "Our DFT code, PBEsol+U single point (24 atoms, 4 k-points, spin-polarised): 25 s on 4 vCPUs (Intel Xeon).", "Together these used 4.4 vCPU-hours."]}}